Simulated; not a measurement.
{"material": "amorphous SiO₂/largely crystalline HfO₂ with an oxide layer of 75% U and 25% Te", "family": "dipole layers between amorphous silica and largely crystalline hafnia", "design": {"dopant": "Te", "codopant": "U", "share": 75}, "added_cations_1e14_per_cm2": {"Te": 1.81, "U": 5.44}, "method": "Learned potentials made this structure. NEP89 quenched the two films, and PET-MAD relaxed them, and then, with every mass set to 25 u, melted the middle of the stack at 5000 K, held it at 3200 K for 4.5 ps, cooled it to 1400 K in 9 ps and then to 100 K, and relaxed it. r²SCAN at 500 eV (PAW, Γ point, dipole correction) then relaxed it for up to 12 steps, towards 0.12 eV/Å. Atoms tagged 0 stayed where the potentials put them, and those tagged 2 moved as one body. The undoped stacks' and crystalline oxides' values were calculated beforehand in the DFT code, with the same PAW files. A threshold shift is the vacuum step of a blank, which is the same stack with a layer of HfO₂, less this stack's.", "check_against_measurements": "This method missed its check: for six elements, differences between mean shifts were 0.32 V off, where 0.25 was allowed and predicting no change gives 0.44. That supports a large change's direction, and not its size. The other quantities are unchecked. No measured shift was compared for Te. No measured shift was compared for U.", "limits": "There is no silicon channel, gate metal or fixed charge, and the layer was put at the interface by hand. The potentials have no explicit long-range electrostatics. PET-MAD's energies favour large dipoles more than r²SCAN's do, so it probably exaggerates differences between layers. The slab's free faces can set its gap. The melt's height is fixed by an assumed volume for each oxide, which the added thickness mostly repeats.", "note": "This is one small glass. Its step scatters from glass to glass by 0.6 to 1.2 V, depending on the layer, so only the mean of many is a prediction. A state's shares are as the DFT code divides it among the atoms, and another division would give other shares.", "zero_of_the_shifts": "The blank only adds HfO₂ to HfO₂, which should shift nothing, yet its vacuum step lies 0.26 ± 0.05 V from that of the stack with no layer, for an unknown cause. So the zero of these shifts is unsure by about that much, and those from the blank were mostly more negative than the measured ones.", "threshold_shift_of_all_cells_V": {"mean": -0.305, "standard_error": 0.071, "cells": 121, "mean_from_the_stack_with_no_layer": -0.029}, "r2SCAN": {"vacuum_step_hafnia_less_silica_eV": -1.336, "slab_gap_eV": 1.41, "highest_filled_state_shares": {"Si": 0.0, "O": 0.91, "Hf": 0.04, "U": 0.05, "Te": 0.0}, "lowest_empty_state_shares": {"Si": 0.0, "O": 0.1, "Hf": 0.0, "U": 0.89, "Te": 0.0}, "threshold_shift_V": -0.204, "largest_force_left_eV_per_angstrom": 0.113, "dopants": {"Te": {"effective_coordination_number": 3.03, "oxygen_bond_angstrom": 1.897, "share_of_its_oxygens_on_Si": 0.17, "share_of_its_oxygens_on_Hf": 0.83}, "U": {"effective_coordination_number": 4.28, "oxygen_bond_angstrom": 1.999, "share_of_its_oxygens_on_Si": 0.15, "share_of_its_oxygens_on_Hf": 0.65}}, "Si_O_Si_bridges": 42, "oxygens_on_one_Si": 12, "O_O_bonds": 0}, "structure_from_the_learned_potentials": {"cell_angstrom": [10.5, 10.5, 31.0], "elements": "Si O Si O O O O Si Si Si O Si Si O O O O O Si O O O Si Si O O Si O O Si Si O Si O O O O O Si O O Si O O O O O Si Si O O O O Si Si O O O O O O Si Si O O O O Si O Si O O O Hf Hf O Hf Hf O Hf Hf O O O O O O O O O Hf Hf Hf O O O O O O O Hf Hf Hf Hf O O O O Hf O O O Hf O O Hf O O O O O Hf O O O O O Hf O O O O Hf O Hf Hf Hf Hf O O O O O Hf O O O U O O U O O O Te O U O O O O O O O O O O O U O O U Te U", "tags": "111110010000110110011101010101100001001110000101001011000001110010111011222111211211211111222111121211121212111112122212112122121112111112111221111111111111111111111111111111", "positions_angstrom": [[7.406, 5.708, 9.921], [9.542, 7.925, 15.357], [1.675, 4.278, 10.666], [3.744, 1.54, 11.994], [7.14, 0.494, 9.731], [4.228, 0.771, 6.124], [3.615, 0.023, 8.479], [10.273, 6.576, 10.269], [8.544, 1.323, 6.24], [1.654, 8.799, 6.745], [7.317, 7.693, 6.222], [6.32, 3.353, 6.277], [5.17, 7.549, 10.96], [7.462, 4.078, 9.761], [10.498, 6.438, 8.666], [6.322, 6.413, 10.901], [8.795, 6.09, 10.603], [3.289, 8.769, 6.576], [4.272, 9.977, 7.094], [5.487, 9.043, 10.446], [6.386, 7.422, 16.455], [2.921, 4.121, 14.134], [1.027, 1.058, 5.956], [6.09, 3.359, 9.244], [3.034, 5.487, 8.141], [5.501, 2.473, 10.43], [7.544, 6.204, 6.864], [7.538, 2.888, 19.189], [8.376, 9.32, 8.105], [5.309, 1.958, 11.966], [7.706, 1.372, 16.017], [3.107, 3.1, 7.251], [0.102, 6.146, 7.086], [7.594, 2.522, 5.692], [7.888, 10.376, 5.825], [9.602, 9.916, 12.839], [9.104, 5.886, 6.557], [1.35, 9.315, 8.286], [2.203, 1.523, 11.6], [9.683, 10.494, 10.152], [0.789, 5.573, 11.03], [2.081, 4.222, 7.786], [1.308, 1.248, 7.561], [0.946, 4.78, 6.778], [2.177, 1.953, 5.178], [1.53, 3.02, 11.651], [8.712, 1.345, 7.885], [6.63, 10.05, 10.942], [7.343, 9.203, 6.825], [6.665, 4.953, 6.284], [6.195, 5.874, 13.859], [1.139, 9.95, 5.698], [6.158, 0.554, 12.109], [3.906, 5.516, 9.479], [8.544, 0.18, 9.009], [5.803, 9.532, 7.216], [6.145, 2.661, 7.755], [0.892, 7.412, 6.436], [7.179, 6.339, 8.443], [7.773, 4.361, 15.637], [1.355, 3.746, 9.16], [9.461, 9.345, 11.318], [2.012, 0.276, 8.673], [4.918, 3.121, 5.44], [3.23, 4.718, 10.715], [10.025, 1.533, 5.596], [1.879, 0.832, 10.169], [10.499, 6.868, 16.144], [5.193, 4.688, 9.048], [3.613, 2.255, 5.95], [4.052, 7.052, 9.908], [7.865, 9.03, 11.263], [2.037, 9.615, 23.974], [9.043, 7.944, 25.104], [0.304, 5.507, 23.495], [10.323, 10.198, 18.459], [9.066, 2.516, 22.841], [6.041, 4.063, 14.798], [9.052, 4.518, 24.001], [0.401, 5.975, 19.038], [5.604, 8.167, 21.409], [7.293, 6.699, 25.232], [4.641, 7.692, 12.483], [7.264, 1.23, 22.732], [5.541, 1.552, 24.678], [3.851, 1.049, 22.714], [3.601, 7.613, 17.181], [5.397, 1.987, 20.943], [7.9, 10.263, 16.345], [6.987, 5.262, 18.286], [3.784, 0.216, 24.511], [7.285, 0.216, 24.522], [5.54, 7.952, 25.097], [3.938, 2.038, 18.9], [3.569, 6.034, 21.544], [5.712, 2.982, 13.127], [5.714, 10.08, 20.753], [3.795, 9.138, 25.814], [9.099, 1.583, 20.917], [9.043, 1.548, 24.694], [0.432, 0.694, 20.589], [8.453, 4.126, 17.46], [3.858, 0.361, 20.652], [3.804, 5.511, 23.494], [3.748, 3.587, 22.443], [2.042, 1.552, 24.676], [7.54, 6.211, 21.496], [2.032, 7.045, 23.297], [7.494, 4.604, 20.23], [0.711, 7.658, 17.402], [4.034, 9.891, 18.717], [2.116, 10.448, 17.013], [1.971, 2.597, 22.939], [5.554, 4.524, 23.991], [9.69, 5.766, 17.095], [0.282, 0.214, 24.521], [5.534, 7.044, 23.291], [3.793, 6.697, 25.234], [8.186, 9.666, 19.878], [0.289, 9.134, 25.822], [6.304, 2.204, 16.042], [7.108, 1.079, 20.173], [7.283, 9.137, 25.822], [5.436, 4.506, 20.466], [2.052, 4.522, 23.992], [0.294, 6.693, 25.241], [7.39, 3.679, 22.188], [7.308, 5.508, 23.494], [0.273, 3.616, 22.458], [0.716, 2.025, 18.782], [9.463, 7.489, 19.456], [5.542, 9.617, 23.962], [8.548, 9.435, 14.59], [0.113, 9.199, 21.526], [2.372, 8.799, 18.215], [8.982, 7.946, 21.47], [5.583, 2.544, 22.88], [2.039, 7.947, 25.102], [0.086, 0.418, 15.14], [0.266, 6.448, 21.504], [0.331, 1.109, 22.706], [9.046, 7.041, 23.296], [9.037, 9.611, 23.976], [1.832, 8.021, 21.441], [4.778, 10.407, 15.942], [1.528, 4.804, 17.477], [9.438, 2.857, 12.51], [4.526, 1.013, 17.354], [1.984, 9.891, 20.057], [8.893, 2.138, 16.882], [2.297, 4.439, 15.787], [4.701, 4.956, 16.007], [3.683, 8.906, 21.651], [5.616, 7.388, 19.542], [5.412, 7.513, 14.26], [6.333, 0.723, 18.342], [10.199, 1.717, 13.652], [1.084, 6.148, 15.201], [3.925, 5.238, 18.483], [1.947, 7.292, 19.592], [1.383, 0.806, 12.782], [2.728, 2.419, 16.543], [10.382, 8.074, 10.92], [7.35, 8.74, 22.128], [8.183, 1.19, 14.431], [0.512, 2.95, 15.363], [2.127, 1.814, 21.018], [9.378, 4.711, 19.412], [3.572, 4.262, 20.277], [1.724, 4.514, 20.027], [6.923, 8.604, 13.902], [5.259, 6.493, 17.682], [8.88, 8.957, 18.286], [0.753, 1.431, 16.974]]}, "structure_after_r2SCAN": {"cell_angstrom": [10.5, 10.5, 31.0], "elements": "Si O Si O O O O Si Si Si O Si Si O O O O O Si O O O Si Si O O Si O O Si Si O Si O O O O O Si O O Si O O O O O Si Si O O O O Si Si O O O O O O Si Si O O O O Si O Si O O O Hf Hf O Hf Hf O Hf Hf O O O O O O O O O Hf Hf Hf O O O O O O O Hf Hf Hf Hf O O O O Hf O O O Hf O O Hf O O O O O Hf O O O O O Hf O O O O Hf O Hf Hf Hf Hf O O O O O Hf O O O U O O U O O O Te O U O O O O O O O O O O O U O O U Te U", "tags": "111110010000110110011101010101100001001110000101001011000001110010111011222111211211211111222111121211121212111112122212112122121112111112111221111111111111111111111111111111", "positions_angstrom": [[7.382, 5.668, 9.912], [9.424, 7.414, 15.386], [1.645, 4.21, 10.661], [3.657, 1.434, 11.971], [7.12, 0.442, 9.717], [4.228, 0.771, 6.124], [3.615, 0.023, 8.479], [10.261, 6.505, 10.26], [8.544, 1.323, 6.24], [1.654, 8.799, 6.745], [7.317, 7.693, 6.222], [6.32, 3.353, 6.277], [5.14, 7.468, 10.995], [7.432, 4.035, 9.77], [10.498, 6.438, 8.666], [6.31, 6.352, 10.92], [8.782, 6.025, 10.591], [3.289, 8.769, 6.576], [4.272, 9.977, 7.094], [5.448, 8.941, 10.415], [6.103, 6.89, 16.544], [2.87, 3.511, 14.298], [1.027, 1.058, 5.956], [6.06, 3.322, 9.252], [3.034, 5.487, 8.141], [5.444, 2.404, 10.406], [7.544, 6.204, 6.864], [7.286, 2.298, 19.251], [8.376, 9.32, 8.105], [5.224, 1.816, 11.909], [7.5, 0.904, 16.007], [3.107, 3.1, 7.251], [0.102, 6.146, 7.086], [7.594, 2.522, 5.692], [7.888, 10.376, 5.825], [9.569, 9.632, 12.864], [9.104, 5.886, 6.557], [1.35, 9.315, 8.286], [2.11, 1.47, 11.604], [9.645, 10.431, 10.182], [0.771, 5.51, 11.035], [2.081, 4.222, 7.786], [1.308, 1.248, 7.561], [0.946, 4.78, 6.778], [2.177, 1.953, 5.178], [1.462, 2.967, 11.655], [8.712, 1.345, 7.885], [6.586, 9.957, 10.884], [7.343, 9.203, 6.825], [6.665, 4.953, 6.284], [5.793, 5.537, 13.974], [1.139, 9.95, 5.698], [6.066, 0.419, 12.06], [3.879, 5.464, 9.498], [8.544, 0.18, 9.009], [5.803, 9.532, 7.216], [6.145, 2.661, 7.755], [0.892, 7.412, 6.436], [7.179, 6.339, 8.443], [7.514, 3.904, 15.664], [1.338, 3.72, 9.142], [9.411, 9.229, 11.282], [2.012, 0.276, 8.673], [4.918, 3.121, 5.44], [3.205, 4.623, 10.708], [10.025, 1.533, 5.596], [1.808, 0.799, 10.168], [10.3, 6.279, 16.17], [5.181, 4.662, 9.066], [3.613, 2.255, 5.95], [3.995, 6.981, 9.976], [7.815, 8.943, 11.24], [1.802, 8.974, 24.031], [8.808, 7.303, 25.162], [0.069, 4.866, 23.553], [10.177, 9.496, 18.484], [8.828, 1.894, 22.921], [5.779, 3.699, 14.851], [8.818, 3.877, 24.059], [0.2, 5.366, 19.104], [5.383, 7.609, 21.513], [7.059, 6.058, 25.289], [4.622, 7.589, 12.523], [7.025, 0.612, 22.79], [5.306, 0.911, 24.736], [3.616, 0.432, 22.774], [3.359, 7.056, 17.272], [5.155, 1.42, 20.994], [7.726, 9.79, 16.273], [6.73, 4.712, 18.371], [3.549, -0.425, 24.568], [7.05, -0.425, 24.58], [5.306, 7.311, 25.155], [3.7, 1.378, 18.963], [3.289, 5.378, 21.591], [5.649, 2.772, 13.109], [5.48, 9.504, 20.814], [3.561, 8.497, 25.872], [8.877, 0.995, 20.976], [8.809, 0.907, 24.752], [0.195, 0.072, 20.671], [8.19, 3.618, 17.491], [3.624, -0.224, 20.685], [3.569, 4.87, 23.552], [3.51, 2.966, 22.494], [1.808, 0.911, 24.734], [7.327, 5.59, 21.564], [1.797, 6.404, 23.355], [7.262, 3.997, 20.291], [0.528, 7.028, 17.433], [3.808, 9.279, 18.752], [1.908, 9.87, 17.017], [1.737, 1.967, 23.012], [5.319, 3.883, 24.048], [9.438, 5.214, 17.103], [0.048, -0.427, 24.579], [5.299, 6.403, 23.349], [3.558, 6.056, 25.292], [8.01, 9.133, 19.903], [0.054, 8.493, 25.88], [6.07, 1.681, 16.056], [6.888, 0.498, 20.244], [7.048, 8.496, 25.88], [5.202, 3.952, 20.532], [1.818, 3.881, 24.05], [0.059, 6.052, 25.298], [7.151, 3.059, 22.242], [7.074, 4.867, 23.551], [0.036, 2.987, 22.531], [0.46, 1.383, 18.804], [9.216, 6.901, 19.478], [5.307, 8.976, 24.02], [8.532, 8.978, 14.62], [-0.114, 8.578, 21.599], [2.083, 8.242, 18.282], [8.762, 7.311, 21.537], [5.341, 1.914, 22.951], [1.805, 7.306, 25.16], [-0.136, -0.08, 15.22], [0.032, 5.829, 21.542], [0.095, 0.483, 22.768], [8.811, 6.4, 23.354], [8.802, 8.97, 24.034], [1.613, 7.405, 21.521], [4.627, 9.774, 16.004], [1.261, 4.212, 17.544], [9.312, 2.192, 12.268], [4.344, 0.379, 17.406], [1.762, 9.305, 20.127], [8.668, 1.652, 16.916], [2.143, 3.894, 15.9], [4.449, 4.423, 16.196], [3.449, 8.295, 21.718], [5.419, 6.835, 19.664], [5.254, 7.278, 14.325], [6.136, 0.133, 18.393], [10.015, 1.324, 13.665], [0.857, 5.513, 15.218], [3.616, 4.725, 18.623], [1.691, 6.723, 19.656], [1.293, 0.719, 12.782], [2.458, 1.86, 16.647], [10.372, 8.001, 10.892], [7.155, 8.155, 22.174], [8.036, 0.838, 14.422], [0.335, 2.418, 15.382], [1.878, 1.211, 21.073], [9.137, 4.132, 19.431], [3.355, 3.616, 20.336], [1.501, 3.904, 20.111], [6.9, 8.136, 13.967], [5.008, 5.965, 17.811], [8.655, 8.367, 18.339], [0.556, 0.87, 16.991]]}, "run_times": ["melt and quench of 2 cells with the learned potential PET-MAD, 64 runs (174 atoms): 2,227 to 6,177 s each on 4 vCPUs (AMD EPYC, Intel Xeon).", "r²SCAN relaxation, 127 runs (174 atoms): 573 to 6,241 s each on 16 vCPUs (AMD EPYC, Intel Xeon).", "HSE06 single point, 4 runs (174 atoms): 844 to 1,177 s each on 16 vCPUs (AMD EPYC)."]}